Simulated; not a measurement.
{"formula": "UMoO6", "space_group": "P2_1/c", "property": "relaxed structure and formation energy", "method": {"name": "r²SCAN", "program": "dft", "known_error": "On compounds of Pa to Cm in our tests, with or without rVV10, it missed over 50 measured formation enthalpies by 0.07 to 0.08 eV per atom and 147 volumes by 2.2% on average."}, "notes": ["The values with spin–orbit coupling rest on a further run, with no atom moved. All the others leave it out. With Pa to Cm we haven't tested the coupling's effect on the formation energy against measurement, and it can differ much between functionals and between programs.", "The hull is built from a list of measured and predicted phases of these elements, in the same method. Most of those were relaxed by a learned potential and then loosely by DFT, which in a few left the potential's cell as it was.", "In our tests the cohesive energies of 22 transition metals missed by 0.4 eV per atom on average, and a compound carries its elements' errors in proportion.", "In our tests the cohesive energies of Th to Cm missed by up to 1 eV per atom.", "A label such as O1 counts that element's sites, in the structure's order.", "The formation energy is relative to α-U, bcc Mo and O₂ molecules.", "Our list of phases has no other structure of this formula, so none was compared.", "Uranium has no stable isotope, so this crystal is radioactive.", "Where empty 5f levels set the gap, that in r²SCAN can be far narrower than a hybrid functional's, and we haven't tested it against measurement.", "With spin–orbit coupling a gap in r²SCAN is usually too narrow, so it needn't be nearer the real one than the gap without."], "structure": {"cell": {"a": 7.235, "b": 5.591, "c": 13.608, "beta": 104.83}, "sites": [["U", "4e", 0.1661, 0.179, 0.3515], ["Mo", "4e", 0.2896, 0.5882, 0.6046], ["O", "4e", 0.073, 0.0536, 0.7789], ["O", "4e", 0.1308, 0.6732, 0.1071], ["O", "4e", 0.2017, 0.1036, -0.0004], ["O", "4e", 0.2441, 0.5926, 0.9162], ["O", "4e", 0.3001, 0.075, 0.2163], ["O", "4e", 0.4772, 0.1874, 0.8923]], "relaxed_in": "r²SCAN", "before_relaxation": {"source": "a calculated one from the Materials Project", "space_group": "P2_1/c", "cell": {"a": 7.21, "b": 5.498, "c": 13.494, "beta": 104.93}, "sites": [["U", "4e", 0.1664, 0.1681, 0.3528], ["Mo", "4e", 0.2898, 0.5952, 0.6032], ["O", "4e", 0.0705, 0.0589, 0.7781], ["O", "4e", 0.1299, 0.6626, 0.1059], ["O", "4e", 0.2006, 0.1088, 0.0005], ["O", "4e", 0.2472, 0.6107, 0.9193], ["O", "4e", 0.3026, 0.0645, 0.2173], ["O", "4e", 0.4755, 0.1932, 0.8936]]}}, "values": {"formation_energy_eV_per_atom": -2.682, "energy_above_hull_meV_per_atom": 0, "cohesive_energy_eV_per_atom": 6.2, "band_gap_eV": 2.6, "gap_is_direct": false, "least_direct_gap_eV": 2.64, "density_g_per_cm3": 5.37, "volume_Å3_per_atom": 16.63, "magnetic_order": "none", "formation_energy_with_spin_orbit_eV_per_atom": -2.696, "band_gap_with_spin_orbit_eV": 2.26, "least_direct_gap_with_spin_orbit_eV": 2.3, "dimensions_of_bonding": 3, "is_polar": false, "nearest_neighbours_Å": {"Mo–O": 1.76, "U–O": 1.77}, "neighbours": {"U": "7 O (2 at 1.77 to 1.82 and 5 at 2.30 to 2.50 Å, the nearest two 176° apart) [distorted UO₇ pentagonal bipyramid]", "Mo": "4 O (1 at 1.76 and 3 at 1.77 Å) [MoO₄ tetrahedron, angles 105 to 113°]", "O1": "2 U at 1.82 and 2.50 Å (155° apart)", "O2, O3, O5 and O6": "1 Mo at 1.76 to 1.77 Å and 1 U at 2.30 to 2.36 Å", "O4": "1 U at 1.77 Å"}, "shortest_distances_of_other_pairs_Å": {"U–Mo": 3.73}, "lowest_mixture_of_other_formulas": [{"formula": "MoO3", "space_group": "P2_1/c", "share_of_atoms": 0.5, "formation_energy_eV_per_atom": -2.069, "structure_is_from": "the Materials Project"}, {"formula": "UO3", "space_group": "I4/mmm", "share_of_atoms": 0.5, "formation_energy_eV_per_atom": -3.24, "structure_is_from": "our own calculations"}], "energy_above_that_mixture_meV_per_atom": -27}, "measured": ["The measured enthalpy of formation is −2.555 ± 0.017 eV per atom, at 298 K, by scanning calorimetry of its decomposition, taken here to be of the form with space group P2_1/c (Barry, thesis, 2015).", "A measured enthalpy of formation is usually for about 298 K, and from the elements in their standard states. It includes zero-point motion and the heat that the compound and its elements take up from 0 K, which a calculated formation energy leaves out.", "Measured: formation enthalpy -1972 kJ/mol (give or take 0.017, at 298 K, by scanning calorimetry of its decomposition).", "Measured: volume 16.21 Å³/atom (diffraction)."], "notes_on_the_results": {"notes": ["DFT reaches this structure both by itself and after a learned potential has taken the relaxation's first steps. No distortion of lower symmetry was looked for, except any that an order of spins or orbitals brings, so the crystal may be unstable against one.", "Through its 7 O, U shares corners with 2 U and 4 Mo. Through its 4 O, Mo shares corners with 4 U.", "The MoO₃ in the mixture lies 28 meV per atom below a measured form, which is in space group Pnma (COD 9014987).", "The relaxed crystal is itself among the listed phases, one from the Materials Project, and the Materials Project or the COD lists a sample in its space group.", "No moments survive from a start with parallel spins.", "The band gap is indirect, from a point near k = (0.48, 0.26, −0.02) to Γ. The least direct gap lies at Γ. Here k is in the reciprocal axes of the conventional cell."]}, "run_times": {"relaxation_and_ground_state": ["The learned potential PET-OMat, first guess at the structure, which DFT may not use (32 atoms): 10 s on 4 vCPUs (Intel Xeon).", "r²SCAN single point, 4 runs (32 atoms): from 36 s (12 k-points) to 1.8 min (80 k-points) on 4 vCPUs (Intel Xeon 6975P-C), summing to 5.0 min.", "r²SCAN relaxation, 2 runs (32 atoms): 1.9 min (12 k-points, 5 steps) and 5.5 min (18 k-points, 10 steps) on 4 vCPUs (Intel Xeon Platinum 8488C).", "r²SCAN single point with band energies, 3 runs (32 atoms, 24 k-points): from 47 s (bands at 47 k-points) to 2.2 min (bands at 56 k-points) on 4 vCPUs, summing to 3.9 min.", "r²SCAN+SOC single point with band energies, 2 runs (32 atoms, 12 k-points): 11 s (bands at 13 k-points) and 80 s (with a search for the band edges over many further k-points) on one H100 GPU.", "Together these used 65 vCPU-minutes and 90 s of an H100."]}}